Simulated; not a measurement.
{"material": "amorphous Al₀.₅Ga₀.₅O₁.₀₉N₀.₂₇ on 4H-SiC", "family": "amorphous insulators on GaN and silicon carbide", "design": {"channel": "4H-SiC", "host": "Al", "guest": "Ga", "share": 0.5, "nitrogen": 0.2}, "what": "band alignment of amorphous Al₀.₅Ga₀.₅O₁.₀₉N₀.₂₇ on 4H-SiC(0001)", "method": "The line-up is the mean of 10 stacks in r²SCAN, and the insulator's edges are the median of 6 vibrating cells in dielectric-dependent PBE0. All were quenched with the learned potential PET-MAD. The channel's edges are HSE06's, with spin–orbit coupling. The code is our DFT code, but for the channel's lattice and spin–orbit shift and the permittivity, which are VASP's. The interfaces are abrupt, with no interlayer. A stack has a gap if r²SCAN gives it over 0.3 eV at its one k-point. The others are averaged in, and the barriers are unsound if they are the majority. The optical permittivity is from r²SCAN in VASP.", "check_against_measurements": {"summary": "Barriers for holes were compared with 18 photoemission values from three groups, mostly of simple oxides on GaN. A change of insulator within one group's values was 0.63 eV off, against 1.03 eV for predicting no change, but among the metal oxides alone it was hardly better than predicting no change. Barriers for electrons failed the same check (1.6 eV off, no better than no change), and oxynitrides, the interface's own dipole and the other properties are unchecked.", "properties": {"barrier for holes": {"bar": "missed, with an error in a change of 0.63 eV, where 0.5 was allowed and predicting no change gives 1.03", "least_change_taken_as_resolved": "0.65 eV"}}, "failed": {"barrier for electrons": "an error in a change of 1.63 eV, against a bar of 0.50 and 1.60 for predicting no change"}}, "known_limit": "Against 12 measured cases on GaN and SiC, ten of this method's conduction edges were within about 0.8 eV, as often high as low. MgO's was about 3 eV too low, and that of an oxide of Al and Ti 1.5 eV too high. So a change in the barrier for electrons between insulators was no better than predicting none.", "caveats": ["By our own rule, a cell is partly crystallised if its cations' strongest Bragg peak is over half a perfect crystal's. Glassy ones have 0.15 to 0.4 of it, and some lie between.", "The hybrid's gaps of these glasses can miss those of real films by about 2 eV either way. Silica's is 9.9 eV against a measured 8.9 (Afanas'ev and Stesmans, 2000), and MgO's barriers on GaN are 2.3 eV for holes and 0.1 for electrons, against a measured 1.2 and 2.8 (Supardan and colleagues, 2019)."], "against_photoemission": "This very pair wasn't compared. In the check's Al₂O₃ on 4H-SiC, the insulator's conduction edge over the channel's valence edge is 0.82 eV below one group's measured value, and the barrier for holes is 0.71 eV above one group's measured value. In the check's Al₂Hf₂O₇ on 4H-SiC, the insulator's conduction edge over the channel's valence edge is 0.24 eV below one group's measured value, and the barrier for holes is 1.01 eV above one group's measured value. Nitrogen moves the valence edge, and this design may miss by another amount.", "percent_of_stacks_with_a_gap": 100.0, "channel_gap_ev": 3.137, "values": {"electron_barrier_ev": -0.413, "hole_barrier_ev": 2.133, "insulator_gap_ev": 4.857, "density_g_cm3": 3.874, "optical_permittivity": 3.257}, "standard_errors_of_sampling": {"electron_barrier_ev": 0.121, "hole_barrier_ev": 0.116, "insulator_gap_ev": 0.095, "density_g_cm3": 0.075, "optical_permittivity": 0.054}, "partly_crystallised_but_counted_with_the_rest": {"stacks": "0 of 10", "cells_of_the_glass": "0 of 6"}, "definitions": "The barrier for holes is the channel's valence edge less the insulator's, and that for electrons is the insulator's conduction edge less the channel's. By our own rule, the glass's valence edge passes over one filled level for every 20 anions, which in oxides usually puts it 0.2 to 0.7 eV under the highest, and with nitrogen can put it further. Its conduction edge passes over up to as many empty levels that are spread over fewer than ten atoms.", "run_times": ["r²SCAN and HSE06 on the channel's crystal in our DFT code (8 atoms): 8 s on 16 vCPUs (Intel Xeon).", "melt, quench and vibrations of the glass with PET-MAD, 6 runs (128 atoms): 2,276 to 3,330 s each on 4 vCPUs (AMD EPYC).", "r²SCAN relaxation of the glass in our DFT code, 6 runs (128 atoms): 139 to 602 s each on 16 vCPUs (AMD EPYC, Intel Xeon).", "levels of the glass in our DFT code, once with HSE06 and twice with dielectric-dependent PBE0, 6 runs (128 atoms): 248 to 465 s each on 16 vCPUs (AMD EPYC, Intel Xeon).", "melt and quench of the insulator on the channel with PET-MAD, 10 runs (297 atoms): 1,464 to 3,398 s each on 16 vCPUs (AMD EPYC).", "r²SCAN relaxation of the stack in our DFT code, 10 runs (393 atoms): 139 to 322 s each on 16 vCPUs (AMD EPYC, Intel Xeon)."]}